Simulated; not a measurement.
{"formula": "ScHf3Fe4", "space_group": "R-3m", "property": "optical response and colour of a metal", "method": {"name": "r²SCAN", "program": "dft", "known_error": "In our tests on 21 metals, its reflectance near 633 nm missed the measured one by 4 percentage points in the median, but by 19 to 28 in copper, TiN and AuAl₂, and in an earlier test by 38 in VN."}, "notes": ["The spectrum is that of independent particles, without local fields or spin–orbit coupling. The free electrons' damping isn't calculated, but taken as 0.1 eV. The transitions between bands are smeared by 0.1 eV, and their lifetimes, which would smooth peaks and dips, are left out.", "A reflectance is a flat surface's at normal incidence, and the colour is that of its mirror reflection in daylight. They and ε are means over polarisations. The film is free-standing and has that mean ε, and the sunlight is AM1.5G. The sphere is far smaller than the wavelength, and a value for a range is a mean over photon energy. The dip is the lowest clear local minimum from 390 to 750 nm, and its place is only rough.", "The lowest plasmon is taken as the first energy at which ε₁ rises through zero with an ε₂ under 2, or under 5 if that zero is sharp. The strongest peak of energy loss can lie far higher. Over 8 eV ε₁ often grazes zero, so the plasmon can be many eV wide, and another zero could have counted. Its energy hasn't been tested against measurement.", "The remaining notes are on the crystal's structure and ground state.", "r²SCAN puts the magnetic metals Cr, Fe and Co too low in energy beside many of their compounds, so one that has been made can seem unstable, most of all where that element is among its competing phases."], "structure": {"cell": {"a": 4.402, "c": 21.557}, "sites": [["Sc", "3a", 0, 0, 0], ["Hf", "3b", 0, 0, 0.5], ["Hf", "6c", 0, 0, 0.2513], ["Fe", "6c", 0, 0, 0.1263], ["Fe", "6c", 0, 0, 0.3763]], "relaxed_in": "r²SCAN", "starting_structure": "a calculated one from the Alexandria database"}, "values": {"unscreened_plasma_energy_of_free_electrons_eV": 4.53, "polarisation_of_plasmon_and_onset": "none, as they are those of the mean ε", "lowest_plasmon_eV": 15.93, "interband_onset_eV": null, "reflectance_percent": {"450 nm": 50, "550 nm": 48, "633 nm": 56, "650 nm": 56}, "permittivity_at_633_nm": {"ε1": 6.7, "ε2": 28}, "dip_in_reflectance": {"wavelength_nm": 520, "reflectance_percent": 46}, "interband_ε2": {"0.5 eV": 1.3, "0.75 eV": 1.2, "1 eV": 7.6, "1.25 eV": 18, "1.5 eV": 21, "2 eV": 26, "3 eV": 23, "5 eV": 11}, "colour_CIELAB": {"L*": 76, "a*": 6, "b*": 0, "C*": 6}, "sunlight_absorbed_by_an_opaque_piece_percent": 48, "daylight_through_a_10_nm_film_percent": 22, "width_of_hyperbolic_range_eV": 0.0, "absorption_of_a_small_sphere_in_water_um2_per_um3": {"400 to 700 nm": 9.5, "700 to 1350 nm": 3.3}, "mean_interband_ε2_from_800_to_2500_nm": 9.9}, "ground_state": {"method": "r²SCAN", "program": "dft", "energy_above_hull_meV_per_atom": 120, "magnetic_order": "none"}, "notes_on_the_results": {"notes": ["The mean ε₁ first rises through zero at 0.81 eV, but with an ε₂ of 5.7 that is too damped to count as a plasmon. The lowest zero that is sharp, or has little loss, is the plasmon at 15.93 eV.", "Up to 8 eV, the mean ε₂ of the transitions between bands has local peaks of 29 at 1.9 eV, 23 at 3.0 eV and 13 at 5.7 eV. It is already over 1 at 0.3 eV, the lowest energy that is looked at, so no onset is given. A clear window, in which it stays under 1 just above the plasmon, is looked for only where the plasmon lies under 5 eV.", "Between 0.5 and 5 eV, a small sphere of it in water absorbs with its most prominent peak at 0.78 eV, where its cross-section for each volume is 14 μm² per μm³ and ε is −2.8 + 5.7i. By 5 eV that cross-section has risen further, to 45. The sphere's plasmon needs ε₁ near −3.5 and a small ε₂.", "From 3.93 eV to 4.03 eV, ε₁ is negative for one polarisation and positive for another. But to count as hyperbolic it has to be larger in size than ε₂ in both, and no such range is 0.05 eV wide. Within that stretch it comes nearest at 4.00 eV, where ε is 0.22 + 17i across c and −0.66 + 17i along c."]}, "run_times": {"this_property": ["r²SCAN single point with independent-particle optics (8 atoms, 500 k-points, 155 bands, k·p interpolation between the k-points): 2.1 min on 4 vCPUs (AMD EPYC)."]}}